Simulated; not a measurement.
{"formula": "Mn2NiAl", "space_group": "I-4m2", "property": "Bader charges", "method": {"name": "r²SCAN, with Bader's analysis of the density", "program": "our DFT code", "known_error": "In our tests on over 100 crystals, our DFT code's and VASP's mean charges of an element differed by 0.01 e in the median, and by about 0.3 e at most, in perchlorates, where our DFT code's match a calculation with all the electrons."}, "notes": ["Sites are numbered by element in the order of the structure's list, and are given only where an element's atoms differ by 0.05 e or more.", "A Bader charge is not an oxidation state: in a salt it's usually smaller, and in an alloy it also counts how the atoms share the space.", "Our own script averages the atoms' charges, and gives any maximum of the density on a bond between two like atoms of a non-metal or metalloid to those atoms.", "Electrons between the atoms, as in an electride, count as an atom's unless the density has a maximum there.", "The remaining notes are on the crystal's structure and ground state.", "r²SCAN can give a metal moments that are too large, or that the real one lacks, and can choose the wrong order.", "r²SCAN's large moments on Mn made several metals' volumes over 5% too large in our tests."], "structure": {"cell": {"a": 3.851, "c": 6.821}, "sites": [["Mn", "2a", 0, 0, 0], ["Mn", "2c", 0, 0.5, 0.25], ["Ni", "2b", 0, 0, 0.5], ["Al", "2d", 0, 0.5, 0.75]], "relaxed_in": "r²SCAN", "starting_structure": "a calculated one from the Alexandria database"}, "values": {"mean_charges_e": {"Mn": -0.02, "Ni": -1.19, "Al": 1.23}, "charges_of_unlike_sites_e": {"Mn1": -0.24, "Mn2": 0.2}, "mean_basin_volumes_Å3": {"Mn": 13.2, "Ni": 15.8, "Al": 8.5}}, "ground_state": {"method": "r²SCAN", "program": "our DFT code", "energy_above_hull_meV_per_atom": 31, "magnetic_order": "ferrimagnetic"}, "notes_on_the_results": {"notes": ["The remaining notes are on the crystal's structure and ground state.", "The crystal lies 31 meV per atom above another structure of this formula, one from our own calculations in space group P4/nmm."]}, "run_times": {"this_property": ["Our DFT code, r²SCAN single point with Bader charges (4 atoms, 4,500 k-points, spin-polarised): 91 s on 4 vCPUs (AMD EPYC)."]}}